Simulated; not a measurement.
{"fragment": "CH2CHC(O)CHCC", "formula": "C6H4O", "face": "Rh(211)", "about": "Part of a network of reactions for the thermal atomic layer deposition of Rh on itself. The slab was cut from the crystal at rev-vdW-DF2's lattice (a = 3.811 Å), and is 8.4 Å thick, with its lowest 50% of atoms held. It has (111) terraces three atoms wide, between (100) steps. In rev-vdW-DF2's tests of this slab with Cl, CO and an adatom, a finer k-mesh than the energies' moved an energy of adsorption by up to 0.02 eV (1.3%), a wider cell (where the site was the same) by 0.006 eV (0.4%), and more held layers by 0.03 eV (1.7%), where the percentages are of those energies' mean size. The clean slab has no moment in rev-vdW-DF2, but r²SCAN+rVV10 has a magnetic state that is 2 meV an atom lower, which isn't used.", "method": "Plane-wave PAW DFT. rev-vdW-DF2 made the structures and vibrations, from starts that learned potentials proposed, and r²SCAN+rVV10, optB88-vdW and RPBE are single points on those structures. optB88-vdW is close kin to rev-vdW-DF2, so their agreement shows little, and RPBE has no dispersion, so it binds large fragments too weakly. A star marks what is adsorbed. Each fragment is alone in its cell on a clean face, where a film that grows is crowded and rough. Energies are electronic, with no zero-point energy unless they say so. The slab is Rh72, with its lowest 36 atoms held, in a cell of 1.07 nm² by 25 Å, with a dipole correction. Its k-mesh is 2×2 shifted for structures and 3×3 for energies, which are extrapolated from a Gaussian smearing of 0.2 eV. Each energy had a search for lower electronic states. rev-vdW-DF2's also tested for a magnet, and the other methods have spin only where it found one. Free molecules and solids were relaxed in rev-vdW-DF2 too, in cells and meshes of their own, and each method has one cutoff for them and the slab. Atoms count as bonded within 1.22 times the sum of their covalent radii plus 0.1 Å, and hollows of different stacking aren't told apart. Wavenumbers are with the slab held still, so by the reduced mass the stretch of a bond to one of its atoms is too low, by up to about half where that atom is much the lighter.", "search": "The learned potential PET-MAD relaxed 112 starts, which were made by docking it at random sites. It then tried 96 changes to the lowest. Another learned potential relaxed 144 more starts. DFT relaxed 5 of the proposed structures.", "known_errors": ["Against 9 binding energies of H, O and small molecules on Ru, Rh and Ir, derived from measurements, the mean absolute error was 0.33 eV (29% of the mean size) in rev-vdW-DF2, 0.49 (43%) in r²SCAN+rVV10, 0.33 (29%) in optB88-vdW and 0.29 (25%) in RPBE. In rev-vdW-DF2, all of them were too strong. RPBE's error is mostly that of NH₃ and two alkanes, which it binds too weakly or not at all. In rev-vdW-DF2, 7 differences between them of over 0.2 eV (0.61 on average) were 25% off, and 100% had the right sign. So rev-vdW-DF2 missed our pass mark (0.2 eV and 25%, with differences under 50% off and 85% right in sign). Trends between faces are barely tested. No measured case had a halogen, a precursor or a large ligand, or was on Mo or a compound.", "A random 75 early fragments were searched again, about three times as hard and from another seed. In rev-vdW-DF2 that found a state over 0.1 eV lower (3% of a mean formation energy) in 6 of them, by at most 0.8 eV. The larger ones among them had had about 50 to 65 starts on PET-MAD, where later ones have 112."], "first_starts_that_became_something_else_on_PET-MAD": {"cyclo[C(C)CH2CHC(O)CH]*": 2, "cyclo[C(O)CH(CC)CH2CH]*": 1, "CH2CC(O)CHCC* + H*": 1}, "formation_energy_eV": {"reaction": "6 CH4(g) + H2O(g) → CH2CHC(O)CHCC* + 11 H2(g)", "rev-vdW-DF2": 5.78, "r²SCAN+rVV10": 6.21, "optB88-vdW": 5.95, "RPBE": 8.43, "range": "2.65 eV, 40% of their mean size (0.43 eV without RPBE)", "signs": "agree"}, "in_rev-vdW-DF2": {"bonded": "C to 4 Rh; C to 2 Rh (×2); C to 1 Rh (×2); O to 1 Rh", "bonds_to_the_slab_Å": {"C1–Rh(s)": [1.97, 2.11, 2.16, 2.31], "C2–Rh(s)": [2.08, 2.2], "C3–Rh(s)": [2.18], "O6–Rh(s)": [2.08], "C7–Rh(s)": [2.12], "C9–Rh(s)": [2.21, 2.39]}, "own_bonds_Å": {"C1–C2": 1.37, "C2–C3": 1.42, "C3–C5": 1.47, "C5–O6": 1.29, "C5–C7": 1.46, "C7–C9": 1.44}, "bader_charge_e": -0.95, "bader_charges_e": {"C1": -0.34, "C2": -0.21, "C3": -0.05, "C5": 0.73, "O6": -1.05, "C7": -0.09, "C9": -0.16}, "work_function_eV": {"clean": 5.15, "with_it": 4.66}, "d_band_centre_of_the_bonded_atoms_when_clean_eV": -1.73, "largest_move_of_a_slab_atom_Å": 0.17, "wavenumbers_cm-1": "111 144 183 246 275 304 314 315 354 373 435 471 502 599 642 728 779 811 861 985 995 1017 1092 1129 1272 1335 1351 1388 1497 2631 3025 3051 3085", "poses_and_their_eV_above_it_on_the_structures_mesh": [["C to 4 Rh; C to 2 Rh; C to 1 Rh (×4); O to 1 Rh", -0.03], ["C to 4 Rh; C to 2 Rh (×2); C to 1 Rh (×2); O to 1 Rh", 0.0], ["C to 4 Rh; C to 2 Rh; C to 1 Rh (×3); O to 1 Rh", 0.0], ["C to 3 Rh; C to 2 Rh; C to 1 Rh (×3); O to 1 Rh", 0.02], ["C to 4 Rh; C to 2 Rh; C to 1 Rh (×4); O to 1 Rh", 0.03]], "structure_Å": "C1 0.00 0.00 0.25; C2 1.23 0.55 0.53; C3 1.90 1.42 1.42; H4 1.32 2.01 2.14; C5 3.35 1.31 1.62; O6 3.94 0.19 1.36; C7 4.13 2.46 2.07; H8 3.62 3.25 2.64; C9 5.55 2.47 1.88; H10 6.13 3.28 2.34; H11 6.05 1.46 1.98; Rh(s) 1.69 -0.34 -1.29; Rh(s) -0.46 1.37 -1.35; Rh(s) -1.92 -0.40 0.04; Rh(s) 0.20 -2.09 0.05; Rh(s) 1.98 2.29 -0.58; Rh(s) 4.16 0.47 -0.70; Rh(s) 4.46 3.10 0.07; Rh(s) 6.57 1.35 0.04"}, "run_times": ["a search for a fragment's poses with the learned potential PET-MAD (83 atoms): 1,510 s on 16 vCPUs (Intel Xeon).", "relaxations with a learned potential, and not DFT (83 atoms): 18 s on one shared H100.", "rev-vdW-DF2 relaxation of a slab, 6 runs (72 to 83 atoms): 34 to 188 s each on 16 vCPUs (AMD EPYC, Intel Xeon).", "rev-vdW-DF2 single point on a slab, with a search for lower electronic states, 4 runs (72 to 83 atoms): 25 to 791 s each on 16 vCPUs (AMD EPYC, Intel Xeon).", "r²SCAN+rVV10 single point on a slab, with a search for lower electronic states, 2 runs (72 to 83 atoms): 122 to 256 s each on 16 vCPUs (AMD EPYC, Intel Xeon).", "optB88-vdW single point on a slab, with a search for lower electronic states, 2 runs (72 to 83 atoms): 38 to 52 s each on 16 vCPUs (AMD EPYC).", "RPBE single point on a slab, with a search for lower electronic states, 2 runs (72 to 83 atoms): 29 to 65 s each on 16 vCPUs (AMD EPYC).", "rev-vdW-DF2 force constants of an adsorbate by finite differences in the DFT code, 2 runs (83 atoms): 934 to 1,331 s each on 16 vCPUs (AMD EPYC, Intel Xeon)."]}